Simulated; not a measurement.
{"fragment": "HCl", "formula": "HCl", "face": "Rh(211)", "about": "Part of a network of reactions for the thermal atomic layer deposition of Rh on itself. The slab was cut from the crystal at rev-vdW-DF2's lattice (a = 3.811 Å), and is 8.4 Å thick, with its lowest 50% of atoms held. It has (111) terraces three atoms wide, between (100) steps. In rev-vdW-DF2's tests of this slab with Cl, CO and an adatom, a finer k-mesh than the energies' moved an energy of adsorption by up to 0.02 eV (1.3%), a wider cell (where the site was the same) by 0.006 eV (0.4%), and more held layers by 0.03 eV (1.7%), where the percentages are of those energies' mean size. The clean slab has no moment in rev-vdW-DF2, but r²SCAN+rVV10 has a magnetic state that is 2 meV an atom lower, which isn't used.", "method": "Plane-wave PAW DFT. rev-vdW-DF2 made the structures and vibrations, from starts that learned potentials proposed, and r²SCAN+rVV10, optB88-vdW and RPBE are single points on those structures. optB88-vdW is close kin to rev-vdW-DF2, so their agreement shows little, and RPBE has no dispersion, so it binds large fragments too weakly. A star marks what is adsorbed. Each fragment is alone in its cell on a clean face, where a film that grows is crowded and rough. Energies are electronic, with no zero-point energy unless they say so. The slab is Rh72, with its lowest 36 atoms held, in a cell of 1.07 nm² by 25 Å, with a dipole correction. Its k-mesh is 2×2 shifted for structures and 3×3 for energies, which are extrapolated from a Gaussian smearing of 0.2 eV. Each energy had a search for lower electronic states. rev-vdW-DF2's also tested for a magnet, and the other methods have spin only where it found one. Free molecules and solids were relaxed in rev-vdW-DF2 too, in cells and meshes of their own, and each method has one cutoff for them and the slab. Atoms count as bonded within 1.22 times the sum of their covalent radii plus 0.1 Å, and hollows of different stacking aren't told apart. Wavenumbers are with the slab held still, so by the reduced mass the stretch of a bond to one of its atoms is too low, by up to about half where that atom is much the lighter.", "search": "The learned potential PET-MAD relaxed 32 starts, which were made by docking it at random sites. It then tried 16 changes to the lowest. Another learned potential relaxed 48 more starts. DFT relaxed 4 of the proposed structures.", "known_errors": ["Against 9 binding energies of H, O and small molecules on Ru, Rh and Ir, derived from measurements, the mean absolute error was 0.33 eV (29% of the mean size) in rev-vdW-DF2, 0.49 (43%) in r²SCAN+rVV10, 0.33 (29%) in optB88-vdW and 0.29 (25%) in RPBE. In rev-vdW-DF2, all of them were too strong. RPBE's error is mostly that of NH₃ and two alkanes, which it binds too weakly or not at all. In rev-vdW-DF2, 7 differences between them of over 0.2 eV (0.61 on average) were 25% off, and 100% had the right sign. So rev-vdW-DF2 missed our pass mark (0.2 eV and 25%, with differences under 50% off and 85% right in sign). Trends between faces are barely tested. No measured case had a halogen, a precursor or a large ligand, or was on Mo or a compound.", "A random 75 early fragments were searched again, about three times as hard and from another seed. In rev-vdW-DF2 that found a state over 0.1 eV lower (3% of a mean formation energy) in 6 of them, by at most 0.8 eV. The larger ones among them had had about 50 to 65 starts on PET-MAD, where later ones have 112."], "first_starts_that_became_something_else_on_PET-MAD": {"Cl* + H*": 30}, "outcome": "No minimum was found in which it stays whole. In rev-vdW-DF2 the lowest of its starts relaxed to Cl* + H*.", "run_times": ["a search for a fragment's poses with the learned potential PET-MAD (74 atoms): 260 s on 16 vCPUs (Intel Xeon).", "relaxations with a learned potential, and not DFT (74 atoms): 5 s on one shared H100.", "rev-vdW-DF2 relaxation of a slab, 5 runs (72 to 74 atoms): 34 to 567 s each on 16 vCPUs (AMD EPYC, Intel Xeon).", "rev-vdW-DF2 single point on a slab, with a search for lower electronic states, 2 runs (72 atoms): 25 to 363 s each on 16 vCPUs (AMD EPYC).", "r²SCAN+rVV10 single point on a slab, with a search for lower electronic states (72 atoms): 122 s on 16 vCPUs (AMD EPYC).", "optB88-vdW single point on a slab, with a search for lower electronic states (72 atoms): 38 s on 16 vCPUs (AMD EPYC).", "RPBE single point on a slab, with a search for lower electronic states (72 atoms): 29 s on 16 vCPUs (AMD EPYC)."]}